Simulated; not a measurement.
{"formula": "Rb2SnCl6", "space_group": "Fm-3m", "property": "band gap", "method": {"name": "HSE06, without phonons or spin–orbit coupling, but for the values that name the coupling", "program": "dft", "known_error": "In our tests on 31 oxides and halides of Zn, Cd, Ga, In, Ge, Sn or Sb, HSE06's gap was nearly always narrower than the measured one, by 0.55 eV on average."}, "notes": ["The change that spin–orbit coupling makes to the gap is from HSE06 made self-consistent with it."], "structure": {"cell": {"a": 10.018}, "sites": [["Rb", "8c", 0.25, 0.25, 0.25], ["Sn", "4a", 0, 0, 0], ["Cl", "24e", 0.2438, 0, 0]], "relaxed_in": "r²SCAN+rVV10", "starting_structure": "a measured one from the Crystallography Open Database"}, "values": {"band_gap_eV": 3.8, "gap_type": "direct", "valence_top_at": "Γ", "conduction_bottom_at": "Γ", "least_direct_gap_eV": 3.8, "band_gap_with_spin_orbit_eV": 3.77, "least_direct_gap_with_spin_orbit_eV": 3.77}, "measured": ["Measured: optical gap 4.42 eV (powder, diffuse reflectance)."], "ground_state": {"method": "r²SCAN+rVV10", "program": "dft", "energy_above_hull_meV_per_atom": 0, "band_gap_eV": 2.93, "band_gap_with_spin_orbit_eV": 2.91, "magnetic_order": "none"}, "run_times": {"this_property": ["HSE06 single point, 2 runs (9 atoms): 7 s (16 k-points) and 11 s (4×4×4 k-mesh) on 16 vCPUs (AMD EPYC).", "HSE06+SOC single point (9 atoms, 16 k-points): 37 s on 16 vCPUs (AMD EPYC).", "Together these used 15 vCPU-minutes."]}}